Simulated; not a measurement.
{"formula": "PbTaSe2", "space_group": "P-6m2", "property": "relaxed structure and ground state", "method": {"name": "B3LYP", "program": "dft", "in_general": "The crystal is relaxed with density functional theory in a plane-wave PAW code, using B3LYP, a hybrid functional that was fitted to molecules, with a fifth of exact exchange, with spin. DFT starts from a learned potential's guess (PET-MAD or PET-OMat) where that lies near the starting structure, and from the starting structure too where the guess goes far. A few collinear magnetic orders are tried wherever a moment survives, and the relaxation keeps the starting symmetry unless such an order lowers it. All this is at 0 K, for perfectly ordered crystals, without zero-point energy, spin–orbit coupling, a Hubbard U or long-range dispersion forces. Here r²SCAN relaxes each crystal first and searches its magnetic orders. B3LYP then relaxes it again on a coarser k-mesh, and its energy is corrected to the usual mesh by the change that r²SCAN shows between the two. In HSE06, where we tested it, that leaves an error of about 2 meV per atom in an insulator, and up to 20 in a metal. Where both functionals give a crystal no moments and a gap of over 0.15 eV, and r²SCAN shows that the coarser mesh displaces its structure, that is corrected in the same way."}, "notes": ["B3LYP began from r²SCAN's result, and ran on a coarser k-mesh. Its energy is corrected to the usual mesh by the change that r²SCAN shows between the two, which in a metal leaves it uncertain by 5 to 20 meV per atom."], "values": {"volume_Å3_per_atom": 25.69, "density_g_per_cm3": 8.82, "formation_energy_eV_per_atom": -0.738, "band_gap_eV": 0.0, "magnetic_order": "ferromagnetic", "net_spin_moment_μB_per_formula_unit": 0.19, "largest_atomic_spin_moment_μB": 0.1}, "structure": {"cell": {"a": 3.528, "c": 9.532}, "sites": [["Pb", "1a", 0, 0, 0], ["Ta", "1d", "1/3", "2/3", 0.5], ["Se", "2g", 0, 0, 0.3273]], "relaxed_in": "B3LYP", "starting_structure": "a measured one from the Crystallography Open Database", "before_relaxation": {"space_group": "P-6m2", "cell": {"a": 3.44, "c": 9.35}, "sites": [["Pb", "1a", 0, 0, 0], ["Ta", "1d", "1/3", "2/3", 0.5], ["Se", "2g", 0, 0, 0.31]]}}, "measured": ["Measured at an unlisted temperature: a = 3.440 Å and c = 9.350 Å (Physica B and C (Netherland) 99, 121, 1980; COD 1537921). The relaxed volume is 7.2% larger. In the measured cell, the relaxed fractional coordinates put every atom within 0.17 Å of its measured place. One Pb atom's 2 nearest Se in the measured crystal lie at a mean of 2.90 Å, and in the relaxed one the same atoms lie at a mean of 3.12 Å. Either the calculation or the measurement may be at fault, since published coordinates are often much less sure than the cell."], "notes_on_the_results": {"notes": ["Relaxed PbTaSe₂: space group P-6m2, 4 atoms in the primitive cell, 25.69 Å³ per atom, 8.82 g/cm³", "Neighbours: Pb has 2 Se at 3.12 Å (180° apart) and 6 Pb at 3.53 Å. Ta has 6 Se at 2.62 Å and 6 Ta at 3.53 Å [TaSe₆ trigonal prism]. Se has 3 Ta at 2.62 Å and 1 Pb at 3.12 Å.", "DFT ends in this structure both from the starting structure and from a learned potential's guess. Those two relaxations were in r²SCAN, from whose result B3LYP went on.", "Formation energy: −0.738 eV per atom, from fcc Pb (space group Fm-3m), bcc Ta (space group Im-3m) and trigonal Se (space group P3_121).", "Magnetism: ferromagnetic, with a net moment of 0.19 μB per formula unit (μ₀M = 0.022 T). The moments within atomic spheres, whose radii are about 0.4 of each atom's shortest bond and so grow with it, are Ta 0.10 μB. r²SCAN gives smaller moments or none. These came from a start with parallel high spins in B3LYP, which ended 3 meV per atom below its run from r²SCAN's state, before any atom moved. Opposed spins of that size weren't tried, so they may lie lower.", "r²SCAN had relaxed the crystal to 24.51 Å³ per atom.", "Band gap (B3LYP): none, so it is a metal."]}, "run_times": {"this_calculation": ["r²SCAN single point, 10 runs (4 atoms): from 5 s (324 k-points) to 40 s (2,527 k-points, spin-polarised) on 4 vCPUs (AMD EPYC), summing to 2.3 min.", "r²SCAN relaxation, 2 runs (4 atoms, 5 steps): 8 s (192 k-points) and 15 s (484 k-points) on 4 vCPUs (AMD EPYC).", "r²SCAN relaxation (4 atoms, 2,527 k-points, 5 steps): 16 s on 16 vCPUs (AMD EPYC).", "B3LYP single point, 4 runs (4 atoms, 324 k-points): from 38 s to 99 s (spin-polarised) on 16 vCPUs (AMD EPYC), summing to 4.3 min.", "PBEsol+U single point, 2 runs (4 atoms, 50 k-points, spin-polarised): 5 s each on 4 vCPUs (AMD EPYC).", "PBEsol+U search for the lowest filling of the orbitals (4 atoms, 50 k-points, spin-polarised, light settings): 38 s on 4 vCPUs (AMD EPYC).", "B3LYP relaxation, 2 runs (4 atoms, 324 k-points, 6 steps): 4.0 min and 5.9 min (spin-polarised) on 16 vCPUs (AMD EPYC).", "Together these used 4.1 vCPU-hours."]}}